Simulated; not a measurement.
{"formula": "Mg2CdZnSe4", "space_group": "I-42m", "property": "electric field gradients and quadrupole couplings", "method": {"name": "r²SCAN+rVV10", "program": "dft", "known_error": "In our tests on 74 crystals, 83 quadrupole couplings of various elements lay typically 10% from the measured ones, and within 25% four times in five, though small ones can be far off."}, "notes": ["The gradients are for atoms at rest. Vzz is the tensor's principal value of largest size. A coupling is the size of eQVzz/h, for the isotope's tabulated quadrupole moment Q (Stone, IAEA, INDC(NDS)-0833, 2021).", "The remaining notes are on the crystal's structure and ground state.", "The gap in r²SCAN+rVV10 is typically 20 to 30% too narrow, by our tests."], "caution": "Some of these results are doubtful; see the notes after them.", "values": {"sites": {"Mg": {"Vzz_1e21_V_per_m2": 0.017, "asymmetry": 0.0, "isotope": "25Mg", "quadrupole_coupling_size_MHz": 0.08, "highest_NQR_line_MHz": 0.024}, "Cd": {"Vzz_1e21_V_per_m2": 1.86, "asymmetry": 0.0}, "Zn": {"Vzz_1e21_V_per_m2": -0.44, "asymmetry": 0.0, "Vzz_axis": "along c", "isotope": "67Zn", "quadrupole_coupling_size_MHz": 1.31, "highest_NQR_line_MHz": 0.393}, "Se": {"Vzz_1e21_V_per_m2": 7.78, "asymmetry": 0.99}}}, "structure": {"cell": {"a": 5.917, "c": 11.71}, "sites": [["Mg", "4d", 0, 0.5, 0.25], ["Cd", "2a", 0, 0, 0], ["Zn", "2b", 0, 0, 0.5], ["Se", "8i", 0.2359, 0.2359, 0.3755]], "relaxed_in": "r²SCAN+rVV10", "starting_structure": "a calculated one from the Alexandria database"}, "ground_state": {"method": "r²SCAN+rVV10", "program": "dft", "energy_above_hull_meV_per_atom": 20, "magnetic_order": "none"}, "notes_on_the_results": {"notes": ["Where the asymmetry is near 1, Vzz's sign and axis say little."]}, "run_times": {"this_property": ["r²SCAN+rVV10 single point with electric field gradients (8 atoms, 200 k-points): 27 s on 4 vCPUs (Intel Xeon)."]}}